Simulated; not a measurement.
{"formula": "CdSiO3", "space_group": "P2_1/c", "property": "relaxed structure and ground state", "method": {"name": "r²SCAN+D3", "program": "dft", "in_general": "The crystal is relaxed with density functional theory in a plane-wave PAW code, using r²SCAN+D3, with spin. That is r²SCAN, a meta-GGA functional, with the D3(BJ) correction for dispersion forces. DFT starts from a learned potential's guess (PET-MAD or PET-OMat) where that lies near the starting structure, and from the starting structure too where the guess goes far. A few collinear magnetic orders are tried wherever a moment survives, and the relaxation keeps the starting symmetry unless such an order lowers it. All this is at 0 K, for perfectly ordered crystals, without zero-point energy, spin–orbit coupling or a Hubbard U. D3 adds an attraction between pairs of atoms, whose strength goes by their elements and their numbers of neighbours. It is used with Becke–Johnson damping and without its three-body term. D4 has one, but its pair terms differ too, since they depend on charges and have other fitted numbers. In the binding between layers, chains or molecules, that difference outweighed the triples in about half of 38 crystals that we compared. For some elements the pairs' strength can change abruptly with the number of neighbours, which put steps of up to 75 meV per atom in the energies of their measured crystals as we scaled the cells. Such steps turned up with Cr, Mn, Fe, Co, Ni, Ge, Mo, Tc, Ru, Pd, In, Sn, W, Re, Tl and Pb, though seldom with some of them."}, "structure": {"cell": {"a": 6.95, "b": 7.262, "c": 15.018, "beta": 94.69}, "sites": [["Cd", "4e", 0.011, 0.1244, 0.2485], ["Cd", "4e", 0.2511, 0.6286, 0.6], ["Cd", "4e", 0.2538, 0.1202, 0.6015], ["Si", "4e", 0.239, 0.1612, 0.9102], ["Si", "4e", 0.2396, 0.5887, 0.9103], ["Si", "4e", 0.4546, 0.6242, 0.3007], ["O", "4e", 0.0429, 0.1238, 0.8463], ["O", "4e", 0.0421, 0.6282, 0.8483], ["O", "4e", 0.2261, 0.119, 0.0137], ["O", "4e", 0.2294, 0.6293, 0.0146], ["O", "4e", 0.3006, 0.1247, 0.4011], ["O", "4e", 0.3055, 0.6247, 0.2129], ["O", "4e", 0.316, 0.1258, 0.2054], ["O", "4e", 0.4159, 0.6974, 0.8661], ["O", "4e", 0.4163, 0.0544, 0.8653]], "relaxed_in": "r²SCAN+D3", "starting_structure": "a measured one from the Crystallography Open Database", "before_relaxation": {"space_group": "P2_1/c", "cell": {"a": 6.946, "b": 7.256, "c": 15.07, "beta": 94.79}, "sites": [["Cd", "4e", 0.0123, 0.1239, 0.2485], ["Cd", "4e", 0.2496, 0.6279, 0.5987], ["Cd", "4e", 0.2537, 0.1199, 0.6015], ["Si", "4e", 0.2385, 0.1612, 0.9101], ["Si", "4e", 0.2394, 0.5902, 0.9106], ["Si", "4e", 0.4539, 0.6233, 0.3014], ["O", "4e", 0.0431, 0.1232, 0.8463], ["O", "4e", 0.0428, 0.6305, 0.8491], ["O", "4e", 0.2259, 0.1201, 0.0132], ["O", "4e", 0.2314, 0.6289, 0.0148], ["O", "4e", 0.2977, 0.1239, 0.4004], ["O", "4e", 0.3046, 0.6241, 0.2141], ["O", "4e", 0.3173, 0.1255, 0.2045], ["O", "4e", 0.4158, 0.6982, 0.8667], ["O", "4e", 0.4167, 0.0551, 0.8659]]}}, "values": {"volume_Å3_per_atom": 12.59, "density_g_per_cm3": 4.97, "formation_energy_eV_per_atom": -2.389, "band_gap_eV": 3.36, "least_direct_gap_eV": 3.41, "magnetic_order": "none"}, "measured": ["Measured at an unlisted temperature: a = 6.946 Å, b = 7.256 Å, c = 15.070 Å and β = 94.79° (Weil, Acta Crystallographica E, 2005; COD 2206022). The relaxed volume is 0.2% smaller. In the measured cell, the relaxed fractional coordinates put every atom within 0.03 Å of its measured place."], "notes_on_the_results": {"notes": ["Relaxed CdSiO₃: space group P2_1/c, 60 atoms in the primitive cell, 12.59 Å³ per atom, 4.97 g/cm³", "Neighbours: Cd1, Cd2 and Cd3 have 6 O at 2.17 to 2.47 Å [CdO₆ octahedron, uneven bonds, angles 64 to 110°; more O from 2.92 Å]. Si1, Si2 and Si3 have 4 O at 1.59 to 1.66 Å [SiO₄ tetrahedron, angles 102 to 122°]. O1, O2, O6 and O7 have 1 Si at 1.60 to 1.62 Å and 3 Cd at 2.25 to 2.47 Å. O3 and O4 have 1 Si at 1.59 to 1.60 Å and 2 Cd at 2.17 to 2.31 Å. O5 has 2 Si at 1.62 Å (147° apart). O8 and O9 have 2 Si at 1.64 to 1.66 Å (140 to 141° apart) and 1 Cd at 2.37 to 2.39 Å. The shortest Cd–Si distance is 3.04 Å, Si–Si 3.10 Å and Cd–Cd 3.43 Å.", "Formation energy: −2.389 eV per atom, from hcp Cd (space group P6_3/mmc), Si (space group Fd-3m) and O₂ molecules.", "Magnetism: no moments survive from a start with parallel spins.", "Band gap (r²SCAN+D3): 3.36 eV, indirect, from a point near k = (0.46, 0, 0.33) to Γ. The least direct gap is 3.41 eV, at Γ. Here k is in the reciprocal axes of the conventional cell."]}, "run_times": {"this_calculation": ["The learned potential PET-MAD, first guess at the structure, which DFT may not use (60 atoms): 13 s on 4 vCPUs (Intel Xeon).", "r²SCAN+D3 single point, 2 runs (60 atoms): 22 s (18 k-points, spin-polarised) and 26 s (60 k-points) on 16 vCPUs (AMD EPYC).", "r²SCAN+D3 relaxation (60 atoms, 18 k-points, 6 steps): 28 s on 16 vCPUs (Intel Xeon).", "r²SCAN+D3 single point with band energies, 3 runs (60 atoms, 18 k-points): from 18 s to 43 s (both of those: bands at 11 k-points) on 16 vCPUs, summing to 1.7 min.", "s-dftd3, D3 dispersion energies at several volumes (60 atoms): 1 s on 4 vCPUs (Intel Xeon).", "Together these used 48 vCPU-minutes."]}}